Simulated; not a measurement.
{"material": "amorphous La₀.₈Y₀.₂O₁.₅ on 4H-SiC", "family": "amorphous insulators on GaN and silicon carbide", "design": {"channel": "4H-SiC", "host": "La", "guest": "Y", "share": 0.2, "nitrogen": 0}, "what": "one periodic stack of amorphous La₀.₈Y₀.₂O₁.₅ and 4H-SiC(0001), with two interfaces", "formula": "La27Y7C120H24O63Si120", "method": "Quenched from the melt with the learned potential PET-MAD, and partly relaxed in r²SCAN with the channel's inner planes held. The barriers use this stack's line-up, HSE06 edges for the channel, and dielectric-dependent PBE0 edges for the vibrating glass. The channel is two mirrored halves, whose backs are capped with hydrogen and face each other across a gap.", "check_against_measurements": {"summary": "Barriers for holes were compared with 18 photoemission values from three groups, mostly of simple oxides on GaN. A change of insulator within one group's values was 0.63 eV off, against 1.03 eV for predicting no change, but among the metal oxides alone it was hardly better than predicting no change. Barriers for electrons failed the same check (1.6 eV off, no better than no change), and oxynitrides, the interface's own dipole and the other properties are unchecked.", "properties": {"barrier for holes": {"bar": "missed, with an error in a change of 0.63 eV, where 0.5 was allowed and predicting no change gives 1.03", "least_change_taken_as_resolved": "0.65 eV"}}, "failed": {"barrier for electrons": "an error in a change of 1.63 eV, against a bar of 0.50 and 1.60 for predicting no change"}}, "known_limit": "Against 12 measured cases on GaN and SiC, ten of this method's conduction edges were within about 0.8 eV, as often high as low. MgO's was about 3 eV too low, and that of an oxide of Al and Ti 1.5 eV too high. So a change in the barrier for electrons between insulators was no better than predicting none.", "caveats": ["By our own rule, a cell is partly crystallised if its cations' strongest Bragg peak is over half a perfect crystal's. Glassy ones have 0.15 to 0.4 of it, and some lie between.", "The hybrid's gaps of these glasses can miss those of real films by about 2 eV either way. Silica's is 9.9 eV against a measured 8.9 (Afanas'ev and Stesmans, 2000), and MgO's barriers on GaN are 2.3 eV for holes and 0.1 for electrons, against a measured 1.2 and 2.8 (Supardan and colleagues, 2019)."], "caution": "Some of these results are doubtful; see the notes after them.", "quench_ps": 13.8, "partly_crystallised": false, "strongest_bragg_peak_of_the_cations": 0.479, "barriers_ev": {"electrons": 0.571, "holes": 1.516}, "r2scan_gap_at_one_k_point_ev": 1.599, "largest_force_left_ev_angstrom": 0.062, "structure_from_learned_potential": {"lattice_angstrom": [[9.228, 5.328, 0.0], [-9.228, 5.328, 0.0], [0.0, 0.0, 46.0]], "sites_fractional": [["Si", 0.0019, 0.5021, 0.5981], ["Si", 0.1615, 0.8371, 0.5955], ["Si", 0.0021, 0.0046, 0.595], ["Si", 0.1712, 0.3331, 0.5955], ["Si", 0.3321, 0.6655, 0.5972], ["Si", 0.3321, 0.1663, 0.5914], ["Si", 0.4997, 0.5018, 0.5955], ["Si", 0.6682, 0.8362, 0.5976], ["Si", 0.4937, 0.9975, 0.5959], ["Si", 0.6623, 0.3287, 0.5972], ["Si", 0.8306, 0.666, 0.5966], ["Si", 0.8366, 0.1691, 0.5968], ["C", 0.1662, 0.669, 0.5833], ["C", 0.3305, 0.9988, 0.5809], ["C", 0.1667, 0.1673, 0.5803], ["C", 0.334, 0.5018, 0.5818], ["C", 0.4995, 0.8325, 0.5831], ["C", 0.501, 0.3351, 0.5817], ["C", 0.6664, 0.6689, 0.5826], ["C", 0.8331, 0.0016, 0.5824], ["C", 0.6654, 0.1648, 0.5829], ["C", 0.832, 0.498, 0.5837], ["C", 0.9952, 0.8333, 0.5817], ["C", 0.0028, 0.3362, 0.583], ["Si", 0.1664, 0.6666, 0.5417], ["Si", 0.3328, 0.9996, 0.5403], ["Si", 0.1666, 0.1667, 0.54], ["Si", 0.3334, 0.5008, 0.5411], ["Si", 0.5001, 0.8329, 0.5417], ["Si", 0.5003, 0.3336, 0.5407], ["Si", 0.6668, 0.6676, 0.5414], ["Si", 0.8327, 1.0, 0.5414], ["Si", 0.6667, 0.1664, 0.5416], ["Si", 0.8332, 0.4995, 0.5419], ["Si", 0.9986, 0.8329, 0.541], ["Si", 0.0004, 0.3342, 0.5416], ["C", 0.1667, 0.5, 0.5274], ["C", 0.3333, 0.8333, 0.5274], ["C", 0.1667, 1.0, 0.5274], ["C", 0.3333, 0.3333, 0.5274], ["C", 0.5, 0.6667, 0.5274], ["C", 0.5, 0.1667, 0.5274], ["C", 0.6667, 0.5, 0.5274], ["C", 0.8333, 0.8333, 0.5274], ["C", 0.6667, 1.0, 0.5274], ["C", 0.8333, 0.3333, 0.5274], ["C", 0.0, 0.6667, 0.5274], ["C", 0.0, 0.1667, 0.5274], ["Si", 0.1667, 0.5, 0.4863], ["Si", 0.3333, 0.8333, 0.4863], ["Si", 0.1667, 1.0, 0.4863], ["Si", 0.3333, 0.3333, 0.4863], ["Si", 0.5, 0.6667, 0.4863], ["Si", 0.5, 0.1667, 0.4863], ["Si", 0.6667, 0.5, 0.4863], ["Si", 0.8333, 0.8333, 0.4863], ["Si", 0.6667, 1.0, 0.4863], ["Si", 0.8333, 0.3333, 0.4863], ["Si", 0.0, 0.6667, 0.4863], ["Si", 0.0, 0.1667, 0.4863], ["C", 0.1667, 0.6667, 0.4726], ["C", 0.3333, 0.0, 0.4726], ["C", 0.1667, 0.1667, 0.4726], ["C", 0.3333, 0.5, 0.4726], ["C", 0.5, 0.8333, 0.4726], ["C", 0.5, 0.3333, 0.4726], ["C", 0.6667, 0.6667, 0.4726], ["C", 0.8333, 0.0, 0.4726], ["C", 0.6667, 0.1667, 0.4726], ["C", 0.8333, 0.5, 0.4726], ["C", 0.0, 0.8333, 0.4726], ["C", 0.0, 0.3333, 0.4726], ["Si", 0.1667, 0.6667, 0.4315], ["Si", 0.3333, 0.0, 0.4315], ["Si", 0.1667, 0.1667, 0.4315], ["Si", 0.3333, 0.5, 0.4315], ["Si", 0.5, 0.8333, 0.4315], ["Si", 0.5, 0.3333, 0.4315], ["Si", 0.6667, 0.6667, 0.4315], ["Si", 0.8333, 0.0, 0.4315], ["Si", 0.6667, 0.1667, 0.4315], ["Si", 0.8333, 0.5, 0.4315], ["Si", 0.0, 0.8333, 0.4315], ["Si", 0.0, 0.3333, 0.4315], ["C", 1.0, 0.5, 0.418], ["C", 0.1667, 0.8333, 0.418], ["C", 0.0, 0.0, 0.418], ["C", 0.1667, 0.3333, 0.418], ["C", 0.3333, 0.6667, 0.418], ["C", 0.3333, 0.1667, 0.418], ["C", 0.5, 0.5, 0.418], ["C", 0.6667, 0.8333, 0.418], ["C", 0.5, 1.0, 0.418], ["C", 0.6667, 0.3333, 0.418], ["C", 0.8333, 0.6667, 0.418], ["C", 0.8333, 0.1667, 0.418], ["Si", 1.0, 0.5, 0.3768], ["Si", 0.1667, 0.8333, 0.3768], ["Si", 0.0, 0.0, 0.3768], ["Si", 0.1667, 0.3333, 0.3768], ["Si", 0.3333, 0.6667, 0.3768], ["Si", 0.3333, 0.1667, 0.3768], ["Si", 0.5, 0.5, 0.3768], ["Si", 0.6667, 0.8333, 0.3768], ["Si", 0.5, 1.0, 0.3768], ["Si", 0.6667, 0.3333, 0.3768], ["Si", 0.8333, 0.6667, 0.3768], ["Si", 0.8333, 0.1667, 0.3768], ["C", 0.1667, 0.6667, 0.3631], ["C", 0.3333, 0.0, 0.3631], ["C", 0.1667, 0.1667, 0.3631], ["C", 0.3333, 0.5, 0.3631], ["C", 0.5, 0.8333, 0.3631], ["C", 0.5, 0.3333, 0.3631], ["C", 0.6667, 0.6667, 0.3631], ["C", 0.8333, 0.0, 0.3631], ["C", 0.6667, 0.1667, 0.3631], ["C", 0.8333, 0.5, 0.3631], ["C", 0.0, 0.8333, 0.3631], ["C", 0.0, 0.3333, 0.3631], ["H", 0.1667, 0.6667, 0.3398], ["H", 0.3333, 0.0, 0.3398], ["H", 0.1667, 0.1667, 0.3398], ["H", 0.3333, 0.5, 0.3398], ["H", 0.5, 0.8333, 0.3398], ["H", 0.5, 0.3333, 0.3398], ["H", 0.6667, 0.6667, 0.3398], ["H", 0.8333, 0.0, 0.3398], ["H", 0.6667, 0.1667, 0.3398], ["H", 0.8333, 0.5, 0.3398], ["H", 0.0, 0.8333, 0.3398], ["H", 0.0, 0.3333, 0.3398], ["Si", 0.9963, 0.5024, 0.9985], ["Si", 0.1658, 0.839, 0.9965], ["Si", 0.0013, 0.0108, 0.0008], ["Si", 0.1697, 0.3372, 0.9975], ["Si", 0.3317, 0.6675, 0.9993], ["Si", 0.3372, 0.1677, 0.9992], ["Si", 0.5018, 0.502, 0.9977], ["Si", 0.6691, 0.8396, 0.9999], ["Si", 0.5021, 0.9991, 0.9996], ["Si", 0.6676, 0.332, 0.9997], ["Si", 0.8363, 0.6755, 0.9984], ["Si", 0.8354, 0.1706, 0.0072], ["C", 0.1644, 0.67, 0.0119], ["C", 0.3346, 0.9998, 0.0126], ["C", 0.1716, 0.173, 0.0132], ["C", 0.3349, 0.5017, 0.0126], ["C", 0.4999, 0.8333, 0.0136], ["C", 0.5024, 0.3361, 0.0129], ["C", 0.6672, 0.6702, 0.0123], ["C", 0.833, 0.0019, 0.0158], ["C", 0.6652, 0.1669, 0.015], ["C", 0.8322, 0.5039, 0.0128], ["C", 0.002, 0.8402, 0.0127], ["C", 0.005, 0.3396, 0.0134], ["Si", 0.166, 0.6678, 0.0537], ["Si", 0.333, 0.9993, 0.054], ["Si", 0.1682, 0.1683, 0.0543], ["Si", 0.3338, 0.4999, 0.054], ["Si", 0.4996, 0.8329, 0.0546], ["Si", 0.5003, 0.3342, 0.0542], ["Si", 0.6664, 0.6668, 0.054], ["Si", 0.833, 0.9996, 0.056], ["Si", 0.6659, 0.1665, 0.0557], ["Si", 0.8332, 0.5013, 0.0541], ["Si", 0.0008, 0.8343, 0.0541], ["Si", 0.0016, 0.3349, 0.055], ["C", 0.1667, 0.5, 0.0683], ["C", 0.3333, 0.8333, 0.0683], ["C", 0.1667, 1.0, 0.0683], ["C", 0.3333, 0.3333, 0.0683], ["C", 0.5, 0.6667, 0.0683], ["C", 0.5, 0.1667, 0.0683], ["C", 0.6667, 0.5, 0.0683], ["C", 0.8333, 0.8333, 0.0683], ["C", 0.6667, 1.0, 0.0683], ["C", 0.8333, 0.3333, 0.0683], ["C", 0.0, 0.6667, 0.0683], ["C", 0.0, 0.1667, 0.0683], ["Si", 0.1667, 0.5, 0.1095], ["Si", 0.3333, 0.8333, 0.1095], ["Si", 0.1667, 1.0, 0.1095], ["Si", 0.3333, 0.3333, 0.1095], ["Si", 0.5, 0.6667, 0.1095], ["Si", 0.5, 0.1667, 0.1095], ["Si", 0.6667, 0.5, 0.1095], ["Si", 0.8333, 0.8333, 0.1095], ["Si", 0.6667, 1.0, 0.1095], ["Si", 0.8333, 0.3333, 0.1095], ["Si", 0.0, 0.6667, 0.1095], ["Si", 0.0, 0.1667, 0.1095], ["C", 0.1667, 0.6667, 0.1232], ["C", 0.3333, 0.0, 0.1232], ["C", 0.1667, 0.1667, 0.1232], ["C", 0.3333, 0.5, 0.1232], ["C", 0.5, 0.8333, 0.1232], ["C", 0.5, 0.3333, 0.1232], ["C", 0.6667, 0.6667, 0.1232], ["C", 0.8333, 0.0, 0.1232], ["C", 0.6667, 0.1667, 0.1232], ["C", 0.8333, 0.5, 0.1232], ["C", 0.0, 0.8333, 0.1232], ["C", 0.0, 0.3333, 0.1232], ["Si", 0.1667, 0.6667, 0.1642], ["Si", 0.3333, 0.0, 0.1642], ["Si", 0.1667, 0.1667, 0.1642], ["Si", 0.3333, 0.5, 0.1642], ["Si", 0.5, 0.8333, 0.1642], ["Si", 0.5, 0.3333, 0.1642], ["Si", 0.6667, 0.6667, 0.1642], ["Si", 0.8333, 0.0, 0.1642], ["Si", 0.6667, 0.1667, 0.1642], ["Si", 0.8333, 0.5, 0.1642], ["Si", 0.0, 0.8333, 0.1642], ["Si", 0.0, 0.3333, 0.1642], ["C", 1.0, 0.5, 0.1778], ["C", 0.1667, 0.8333, 0.1778], ["C", 0.0, 0.0, 0.1778], ["C", 0.1667, 0.3333, 0.1778], ["C", 0.3333, 0.6667, 0.1778], ["C", 0.3333, 0.1667, 0.1778], ["C", 0.5, 0.5, 0.1778], ["C", 0.6667, 0.8333, 0.1778], ["C", 0.5, 1.0, 0.1778], ["C", 0.6667, 0.3333, 0.1778], ["C", 0.8333, 0.6667, 0.1778], ["C", 0.8333, 0.1667, 0.1778], ["Si", 1.0, 0.5, 0.2189], ["Si", 0.1667, 0.8333, 0.2189], ["Si", 0.0, 0.0, 0.2189], ["Si", 0.1667, 0.3333, 0.2189], ["Si", 0.3333, 0.6667, 0.2189], ["Si", 0.3333, 0.1667, 0.2189], ["Si", 0.5, 0.5, 0.2189], ["Si", 0.6667, 0.8333, 0.2189], ["Si", 0.5, 1.0, 0.2189], ["Si", 0.6667, 0.3333, 0.2189], ["Si", 0.8333, 0.6667, 0.2189], ["Si", 0.8333, 0.1667, 0.2189], ["C", 0.1667, 0.6667, 0.2327], ["C", 0.3333, 0.0, 0.2327], ["C", 0.1667, 0.1667, 0.2327], ["C", 0.3333, 0.5, 0.2327], ["C", 0.5, 0.8333, 0.2327], ["C", 0.5, 0.3333, 0.2327], ["C", 0.6667, 0.6667, 0.2327], ["C", 0.8333, 0.0, 0.2327], ["C", 0.6667, 0.1667, 0.2327], ["C", 0.8333, 0.5, 0.2327], ["C", 0.0, 0.8333, 0.2327], ["C", 0.0, 0.3333, 0.2327], ["H", 0.1667, 0.6667, 0.2559], ["H", 0.3333, 0.0, 0.2559], ["H", 0.1667, 0.1667, 0.2559], ["H", 0.3333, 0.5, 0.2559], ["H", 0.5, 0.8333, 0.2559], ["H", 0.5, 0.3333, 0.2559], ["H", 0.6667, 0.6667, 0.2559], ["H", 0.8333, 0.0, 0.2559], ["H", 0.6667, 0.1667, 0.2559], ["H", 0.8333, 0.5, 0.2559], ["H", 0.0, 0.8333, 0.2559], ["H", 0.0, 0.3333, 0.2559], ["O", 0.9091, 0.1728, 0.774], ["O", 0.3315, 0.4842, 0.9061], ["La", 0.5056, 0.5069, 0.8643], ["O", 0.6818, 0.8638, 0.9647], ["La", 0.0498, 0.3639, 0.8101], ["O", 0.385, 0.0298, 0.8656], ["O", 0.329, 0.6655, 0.9639], ["O", 0.4031, 0.606, 0.8338], ["O", 0.588, 0.7573, 0.882], ["O", 0.761, 0.9064, 0.7003], ["O", 0.0201, 0.15, 0.8336], ["O", 0.4135, 0.843, 0.7891], ["La", 0.9434, 0.9739, 0.7942], ["O", 0.4713, 0.99, 0.6307], ["O", 0.843, 0.69, 0.9628], ["La", 0.1779, 0.0347, 0.7307], ["O", 0.3663, 0.0982, 0.6945], ["La", 0.7645, 0.475, 0.7956], ["O", 0.8265, 0.665, 0.6322], ["La", 0.9517, 0.6528, 0.864], ["O", 0.0077, 0.8661, 0.8326], ["O", 0.0671, 0.1941, 0.7117], ["Y", 0.4614, 0.6524, 0.7898], ["O", 0.3291, 0.6586, 0.6328], ["O", 0.2591, 0.4278, 0.7795], ["O", 0.1966, 0.0768, 0.9094], ["O", 0.0213, 0.5757, 0.7803], ["O", 0.8439, 0.1736, 0.6321], ["O", 0.0068, 0.5064, 0.6341], ["La", 0.1793, 0.8152, 0.7965], ["O", 0.9809, 0.4892, 0.9633], ["O", 0.8798, 0.0333, 0.9108], ["O", 0.9505, 0.826, 0.7543], ["Y", 0.2582, 0.4166, 0.73], ["O", 0.3449, 0.1656, 0.964], ["La", 0.5737, 0.2718, 0.7276], ["O", 0.3586, 0.28, 0.7398], ["O", 0.2189, 0.8376, 0.7412], ["O", 0.8759, 0.7608, 0.8971], ["La", 0.6467, 0.0435, 0.6634], ["La", 0.6224, 0.2253, 0.8652], ["O", 0.9263, 0.483, 0.9004], ["La", 0.6561, 0.0783, 0.7941], ["La", 0.2022, 0.0887, 0.858], ["O", 0.9832, 0.7232, 0.6892], ["La", 0.3877, 0.2711, 0.6589], ["O", 0.6333, 0.1219, 0.9076], ["O", 0.4488, 0.8285, 0.6839], ["O", 0.5822, 0.535, 0.7826], ["O", 0.3329, 0.7715, 0.9079], ["La", 0.3788, 0.0055, 0.9261], ["O", 0.5028, 0.5, 0.9617], ["La", 0.753, 0.4868, 0.9315], ["O", 0.1697, 0.3441, 0.9618], ["Y", 0.9941, 0.9046, 0.9336], ["O", 0.5654, 0.2494, 0.7807], ["Y", 0.3269, 0.3089, 0.9325], ["O", 0.1528, 0.8528, 0.6302], ["O", 0.0164, 0.0233, 0.6299], ["O", 0.6903, 0.8523, 0.7752], ["O", 0.6732, 0.3107, 0.9649], ["O", 0.1974, 0.0633, 0.7831], ["La", 0.4047, 0.8064, 0.8583], ["O", 0.7182, 0.5012, 0.8461], ["O", 0.3841, 0.2884, 0.837], ["La", 0.4365, 0.846, 0.7343], ["O", 0.6249, 0.0786, 0.7393], ["O", 0.3099, 0.4212, 0.6825], ["O", 0.5265, 0.3531, 0.9024], ["O", 0.5225, 0.0024, 0.9644], ["O", 0.6745, 0.8413, 0.6336], ["La", 0.493, 0.6405, 0.6684], ["O", 0.6441, 0.3173, 0.6326], ["La", 0.7739, 0.111, 0.9432], ["Y", 0.8437, 0.1146, 0.7271], ["O", 0.7771, 0.5004, 0.7389], ["O", 0.9855, 0.0356, 0.9667], ["O", 0.1614, 0.8522, 0.9607], ["O", 0.6438, 0.0079, 0.8434], ["La", 0.8063, 0.4812, 0.667], ["O", 0.186, 0.3222, 0.63], ["O", 0.1617, 0.6916, 0.8391], ["O", 0.8096, 0.306, 0.8195], ["La", 0.5128, 0.7071, 0.9305], ["O", 0.129, 0.5405, 0.7053], ["O", 0.4995, 0.4972, 0.6306], ["La", 0.1465, 0.5372, 0.9265], ["Y", 0.3803, 0.2958, 0.7887], ["La", 0.9034, 0.8657, 0.6636], ["O", 0.5931, 0.4407, 0.6864], ["La", 0.2211, 0.7614, 0.6654], ["O", 0.4563, 0.6363, 0.7339], ["Y", 0.0153, 0.6285, 0.7331], ["La", 0.8079, 0.9427, 0.868], ["O", 0.813, 0.2549, 0.6921], ["La", 0.7092, 0.6926, 0.7398], ["La", 0.0587, 0.3427, 0.6676]]}, "structure_after_r2scan": {"lattice_angstrom": [[9.228, 5.328, 0.0], [-9.228, 5.328, 0.0], [0.0, 0.0, 46.0]], "sites_fractional": [["Si", 0.0021, 0.4992, 0.5978], ["Si", 0.16, 0.8339, 0.5962], ["Si", 0.0006, 0.0019, 0.5956], ["Si", 0.172, 0.3335, 0.5952], ["Si", 0.3328, 0.6642, 0.5971], ["Si", 0.3308, 0.164, 0.5858], ["Si", 0.4987, 0.5003, 0.5956], ["Si", 0.6676, 0.8337, 0.5977], ["Si", 0.4955, 0.9975, 0.5958], ["Si", 0.6641, 0.3271, 0.5973], ["Si", 0.8299, 0.6629, 0.5969], ["Si", 0.8356, 0.1667, 0.5969], ["C", 0.1664, 0.6678, 0.5834], ["C", 0.3298, 0.9966, 0.5811], ["C", 0.1654, 0.1653, 0.5803], ["C", 0.3343, 0.5009, 0.5816], ["C", 0.4997, 0.8321, 0.5831], ["C", 0.5, 0.3322, 0.5821], ["C", 0.6661, 0.6664, 0.5828], ["C", 0.8329, 0.9997, 0.5826], ["C", 0.6658, 0.164, 0.5828], ["C", 0.8319, 0.4963, 0.5837], ["C", 0.9949, 0.8315, 0.5822], ["C", 0.0024, 0.3336, 0.5829], ["Si", 0.1661, 0.6663, 0.5419], ["Si", 0.3325, 0.9983, 0.5398], ["Si", 0.1653, 0.1662, 0.5395], ["Si", 0.3335, 0.5012, 0.5411], ["Si", 0.5006, 0.8329, 0.5418], ["Si", 0.5009, 0.334, 0.5401], ["Si", 0.6667, 0.6676, 0.5416], ["Si", 0.8324, 0.9992, 0.5416], ["Si", 0.6674, 0.1662, 0.5416], ["Si", 0.8336, 0.4991, 0.542], ["Si", 0.998, 0.8321, 0.5414], ["Si", 0.0004, 0.3339, 0.5417], ["C", 0.1667, 0.5, 0.5274], ["C", 0.3333, 0.8333, 0.5274], ["C", 0.1667, 1.0, 0.5274], ["C", 0.3333, 0.3333, 0.5274], ["C", 0.5, 0.6667, 0.5274], ["C", 0.5, 0.1667, 0.5274], ["C", 0.6667, 0.5, 0.5274], ["C", 0.8333, 0.8333, 0.5274], ["C", 0.6667, 1.0, 0.5274], ["C", 0.8333, 0.3333, 0.5274], ["C", 0.0, 0.6667, 0.5274], ["C", 0.0, 0.1667, 0.5274], ["Si", 0.1667, 0.5, 0.4863], ["Si", 0.3333, 0.8333, 0.4863], ["Si", 0.1667, 1.0, 0.4863], ["Si", 0.3333, 0.3333, 0.4863], ["Si", 0.5, 0.6667, 0.4863], ["Si", 0.5, 0.1667, 0.4863], ["Si", 0.6667, 0.5, 0.4863], ["Si", 0.8333, 0.8333, 0.4863], ["Si", 0.6667, 1.0, 0.4863], ["Si", 0.8333, 0.3333, 0.4863], ["Si", 0.0, 0.6667, 0.4863], ["Si", 0.0, 0.1667, 0.4863], ["C", 0.1667, 0.6667, 0.4726], ["C", 0.3333, 0.0, 0.4726], ["C", 0.1667, 0.1667, 0.4726], ["C", 0.3333, 0.5, 0.4726], ["C", 0.5, 0.8333, 0.4726], ["C", 0.5, 0.3333, 0.4726], ["C", 0.6667, 0.6667, 0.4726], ["C", 0.8333, 0.0, 0.4726], ["C", 0.6667, 0.1667, 0.4726], ["C", 0.8333, 0.5, 0.4726], ["C", 0.0, 0.8333, 0.4726], ["C", 0.0, 0.3333, 0.4726], ["Si", 0.1667, 0.6667, 0.4315], ["Si", 0.3333, 0.0, 0.4315], ["Si", 0.1667, 0.1667, 0.4315], ["Si", 0.3333, 0.5, 0.4315], ["Si", 0.5, 0.8333, 0.4315], ["Si", 0.5, 0.3333, 0.4315], ["Si", 0.6667, 0.6667, 0.4315], ["Si", 0.8333, 0.0, 0.4315], ["Si", 0.6667, 0.1667, 0.4315], ["Si", 0.8333, 0.5, 0.4315], ["Si", 0.0, 0.8333, 0.4315], ["Si", 0.0, 0.3333, 0.4315], ["C", 1.0, 0.5, 0.418], ["C", 0.1667, 0.8333, 0.418], ["C", 0.0, 0.0, 0.418], ["C", 0.1667, 0.3333, 0.418], ["C", 0.3333, 0.6667, 0.418], ["C", 0.3333, 0.1667, 0.418], ["C", 0.5, 0.5, 0.418], ["C", 0.6667, 0.8333, 0.418], ["C", 0.5, 1.0, 0.418], ["C", 0.6667, 0.3333, 0.418], ["C", 0.8333, 0.6667, 0.418], ["C", 0.8333, 0.1667, 0.418], ["Si", 1.0, 0.5, 0.3768], ["Si", 0.1667, 0.8333, 0.3768], ["Si", 0.0, 0.0, 0.3768], ["Si", 0.1667, 0.3333, 0.3768], ["Si", 0.3333, 0.6667, 0.3768], ["Si", 0.3333, 0.1667, 0.3768], ["Si", 0.5, 0.5, 0.3768], ["Si", 0.6667, 0.8333, 0.3768], ["Si", 0.5, 1.0, 0.3768], ["Si", 0.6667, 0.3333, 0.3768], ["Si", 0.8333, 0.6667, 0.3768], ["Si", 0.8333, 0.1667, 0.3768], ["C", 0.1667, 0.6667, 0.3631], ["C", 0.3333, 0.0, 0.3631], ["C", 0.1667, 0.1667, 0.3631], ["C", 0.3333, 0.5, 0.3631], ["C", 0.5, 0.8333, 0.3631], ["C", 0.5, 0.3333, 0.3631], ["C", 0.6667, 0.6667, 0.3631], ["C", 0.8333, 0.0, 0.3631], ["C", 0.6667, 0.1667, 0.3631], ["C", 0.8333, 0.5, 0.3631], ["C", 0.0, 0.8333, 0.3631], ["C", 0.0, 0.3333, 0.3631], ["H", 0.1667, 0.6667, 0.3398], ["H", 0.3333, 0.0, 0.3398], ["H", 0.1667, 0.1667, 0.3398], ["H", 0.3333, 0.5, 0.3398], ["H", 0.5, 0.8333, 0.3398], ["H", 0.5, 0.3333, 0.3398], ["H", 0.6667, 0.6667, 0.3398], ["H", 0.8333, 0.0, 0.3398], ["H", 0.6667, 0.1667, 0.3398], ["H", 0.8333, 0.5, 0.3398], ["H", 0.0, 0.8333, 0.3398], ["H", 0.0, 0.3333, 0.3398], ["Si", 0.9962, 0.5006, 0.9987], ["Si", 0.1667, 0.8358, 0.9968], ["Si", 0.0023, 0.0078, 0.0006], ["Si", 0.1704, 0.3337, 0.9977], ["Si", 0.3322, 0.6645, 0.9995], ["Si", 0.3372, 0.1641, 0.9995], ["Si", 0.5008, 0.4981, 0.9981], ["Si", 0.6659, 0.834, 0.0004], ["Si", 0.5014, 0.9955, 0.0], ["Si", 0.6677, 0.3308, 0.0002], ["Si", 0.835, 0.6716, 0.9982], ["Si", 0.8351, 0.1684, 0.0112], ["C", 0.1649, 0.6671, 0.0121], ["C", 0.3349, 0.9972, 0.013], ["C", 0.1713, 0.1698, 0.0133], ["C", 0.3343, 0.4987, 0.0129], ["C", 0.499, 0.8304, 0.0141], ["C", 0.5019, 0.3331, 0.0132], ["C", 0.6669, 0.6669, 0.0126], ["C", 0.8326, 0.9998, 0.0153], ["C", 0.6658, 0.1648, 0.0151], ["C", 0.8326, 0.5022, 0.013], ["C", 0.0014, 0.8372, 0.0125], ["C", 0.0037, 0.3361, 0.0131], ["Si", 0.166, 0.6675, 0.0536], ["Si", 0.3327, 0.9984, 0.0541], ["Si", 0.1686, 0.1677, 0.0542], ["Si", 0.334, 0.4992, 0.0539], ["Si", 0.4988, 0.8318, 0.0546], ["Si", 0.5003, 0.334, 0.0542], ["Si", 0.6659, 0.6658, 0.054], ["Si", 0.8327, 0.9985, 0.0563], ["Si", 0.665, 0.166, 0.0561], ["Si", 0.8332, 0.5015, 0.0541], ["Si", 0.001, 0.8339, 0.0538], ["Si", 0.0023, 0.3352, 0.0554], ["C", 0.1667, 0.5, 0.0683], ["C", 0.3333, 0.8333, 0.0683], ["C", 0.1667, 1.0, 0.0683], ["C", 0.3333, 0.3333, 0.0683], ["C", 0.5, 0.6667, 0.0683], ["C", 0.5, 0.1667, 0.0683], ["C", 0.6667, 0.5, 0.0683], ["C", 0.8333, 0.8333, 0.0683], ["C", 0.6667, 1.0, 0.0683], ["C", 0.8333, 0.3333, 0.0683], ["C", 0.0, 0.6667, 0.0683], ["C", 0.0, 0.1667, 0.0683], ["Si", 0.1667, 0.5, 0.1095], ["Si", 0.3333, 0.8333, 0.1095], ["Si", 0.1667, 1.0, 0.1095], ["Si", 0.3333, 0.3333, 0.1095], ["Si", 0.5, 0.6667, 0.1095], ["Si", 0.5, 0.1667, 0.1095], ["Si", 0.6667, 0.5, 0.1095], ["Si", 0.8333, 0.8333, 0.1095], ["Si", 0.6667, 1.0, 0.1095], ["Si", 0.8333, 0.3333, 0.1095], ["Si", 0.0, 0.6667, 0.1095], ["Si", 0.0, 0.1667, 0.1095], ["C", 0.1667, 0.6667, 0.1232], ["C", 0.3333, 0.0, 0.1232], ["C", 0.1667, 0.1667, 0.1232], ["C", 0.3333, 0.5, 0.1232], ["C", 0.5, 0.8333, 0.1232], ["C", 0.5, 0.3333, 0.1232], ["C", 0.6667, 0.6667, 0.1232], ["C", 0.8333, 0.0, 0.1232], ["C", 0.6667, 0.1667, 0.1232], ["C", 0.8333, 0.5, 0.1232], ["C", 0.0, 0.8333, 0.1232], ["C", 0.0, 0.3333, 0.1232], ["Si", 0.1667, 0.6667, 0.1642], ["Si", 0.3333, 0.0, 0.1642], ["Si", 0.1667, 0.1667, 0.1642], ["Si", 0.3333, 0.5, 0.1642], ["Si", 0.5, 0.8333, 0.1642], ["Si", 0.5, 0.3333, 0.1642], ["Si", 0.6667, 0.6667, 0.1642], ["Si", 0.8333, 0.0, 0.1642], ["Si", 0.6667, 0.1667, 0.1642], ["Si", 0.8333, 0.5, 0.1642], ["Si", 0.0, 0.8333, 0.1642], ["Si", 0.0, 0.3333, 0.1642], ["C", 1.0, 0.5, 0.1778], ["C", 0.1667, 0.8333, 0.1778], ["C", 0.0, 0.0, 0.1778], ["C", 0.1667, 0.3333, 0.1778], ["C", 0.3333, 0.6667, 0.1778], ["C", 0.3333, 0.1667, 0.1778], ["C", 0.5, 0.5, 0.1778], ["C", 0.6667, 0.8333, 0.1778], ["C", 0.5, 1.0, 0.1778], ["C", 0.6667, 0.3333, 0.1778], ["C", 0.8333, 0.6667, 0.1778], ["C", 0.8333, 0.1667, 0.1778], ["Si", 1.0, 0.5, 0.2189], ["Si", 0.1667, 0.8333, 0.2189], ["Si", 0.0, 0.0, 0.2189], ["Si", 0.1667, 0.3333, 0.2189], ["Si", 0.3333, 0.6667, 0.2189], ["Si", 0.3333, 0.1667, 0.2189], ["Si", 0.5, 0.5, 0.2189], ["Si", 0.6667, 0.8333, 0.2189], ["Si", 0.5, 1.0, 0.2189], ["Si", 0.6667, 0.3333, 0.2189], ["Si", 0.8333, 0.6667, 0.2189], ["Si", 0.8333, 0.1667, 0.2189], ["C", 0.1667, 0.6667, 0.2327], ["C", 0.3333, 0.0, 0.2327], ["C", 0.1667, 0.1667, 0.2327], ["C", 0.3333, 0.5, 0.2327], ["C", 0.5, 0.8333, 0.2327], ["C", 0.5, 0.3333, 0.2327], ["C", 0.6667, 0.6667, 0.2327], ["C", 0.8333, 0.0, 0.2327], ["C", 0.6667, 0.1667, 0.2327], ["C", 0.8333, 0.5, 0.2327], ["C", 0.0, 0.8333, 0.2327], ["C", 0.0, 0.3333, 0.2327], ["H", 0.1667, 0.6667, 0.2559], ["H", 0.3333, 0.0, 0.2559], ["H", 0.1667, 0.1667, 0.2559], ["H", 0.3333, 0.5, 0.2559], ["H", 0.5, 0.8333, 0.2559], ["H", 0.5, 0.3333, 0.2559], ["H", 0.6667, 0.6667, 0.2559], ["H", 0.8333, 0.0, 0.2559], ["H", 0.6667, 0.1667, 0.2559], ["H", 0.8333, 0.5, 0.2559], ["H", 0.0, 0.8333, 0.2559], ["H", 0.0, 0.3333, 0.2559], ["O", 0.9145, 0.1434, 0.7734], ["O", 0.3288, 0.4693, 0.9061], ["La", 0.5001, 0.4748, 0.8645], ["O", 0.6791, 0.8555, 0.9653], ["La", 0.054, 0.3284, 0.8097], ["O", 0.3926, 0.0082, 0.8669], ["O", 0.333, 0.6614, 0.9643], ["O", 0.4049, 0.578, 0.8334], ["O", 0.5933, 0.7251, 0.8819], ["O", 0.7508, 0.8712, 0.7011], ["O", 0.0146, 0.1118, 0.8336], ["O", 0.4181, 0.8131, 0.7897], ["La", 0.9482, 0.9419, 0.7931], ["O", 0.4719, 0.9952, 0.6305], ["O", 0.8399, 0.6809, 0.9625], ["La", 0.1835, 0.0017, 0.7294], ["O", 0.3856, 0.0846, 0.6931], ["La", 0.7694, 0.4457, 0.7956], ["O", 0.8267, 0.6583, 0.6328], ["La", 0.9532, 0.6234, 0.863], ["O", 0.0066, 0.8272, 0.83], ["O", 0.0684, 0.1572, 0.7111], ["Y", 0.4638, 0.6189, 0.7896], ["O", 0.3317, 0.6551, 0.6327], ["O", 0.2632, 0.3921, 0.7794], ["O", 0.1989, 0.0645, 0.9093], ["O", 0.0254, 0.5461, 0.7793], ["O", 0.8389, 0.1697, 0.6323], ["O", 0.0072, 0.4998, 0.6337], ["La", 0.1836, 0.7844, 0.7959], ["O", 0.9819, 0.4843, 0.9636], ["O", 0.8653, 0.9993, 0.9125], ["O", 0.9535, 0.7892, 0.754], ["Y", 0.2671, 0.3749, 0.7302], ["O", 0.3432, 0.1578, 0.9646], ["La", 0.5841, 0.243, 0.7275], ["O", 0.365, 0.2466, 0.7399], ["O", 0.2277, 0.8094, 0.7392], ["O", 0.9021, 0.7542, 0.8956], ["La", 0.6397, 0.0278, 0.6633], ["La", 0.6339, 0.201, 0.8646], ["O", 0.9285, 0.4626, 0.9009], ["La", 0.6619, 0.0474, 0.7944], ["La", 0.2016, 0.0512, 0.8581], ["O", 0.9822, 0.7206, 0.6907], ["La", 0.4055, 0.2642, 0.6594], ["O", 0.6443, 0.1102, 0.909], ["O", 0.4458, 0.8099, 0.6846], ["O", 0.5841, 0.5022, 0.7828], ["O", 0.3406, 0.7604, 0.9086], ["La", 0.3837, 0.9955, 0.9263], ["O", 0.5008, 0.493, 0.9622], ["La", 0.7572, 0.4743, 0.9313], ["O", 0.1688, 0.3386, 0.9621], ["Y", 0.9972, 0.8924, 0.9341], ["O", 0.5717, 0.2189, 0.7817], ["Y", 0.3264, 0.2966, 0.9326], ["O", 0.1546, 0.8509, 0.631], ["O", 0.0178, 0.0242, 0.6304], ["O", 0.6923, 0.8209, 0.7745], ["O", 0.6737, 0.3073, 0.9657], ["O", 0.2025, 0.0306, 0.7819], ["La", 0.4082, 0.7788, 0.8587], ["O", 0.7148, 0.4638, 0.8465], ["O", 0.3729, 0.2554, 0.8371], ["La", 0.4472, 0.8177, 0.7349], ["O", 0.6308, 0.0506, 0.7404], ["O", 0.3104, 0.4002, 0.683], ["O", 0.5261, 0.3386, 0.9047], ["O", 0.5258, 0.0004, 0.9651], ["O", 0.6727, 0.8364, 0.6338], ["La", 0.4934, 0.6279, 0.6684], ["O", 0.6453, 0.3163, 0.6327], ["La", 0.7805, 0.1004, 0.9442], ["Y", 0.8452, 0.0834, 0.7269], ["O", 0.7793, 0.4728, 0.7384], ["O", 0.9863, 0.0298, 0.9665], ["O", 0.164, 0.8467, 0.9611], ["O", 0.646, 0.9813, 0.8443], ["La", 0.8185, 0.4758, 0.6672], ["O", 0.1904, 0.3206, 0.6294], ["O", 0.1673, 0.6699, 0.8397], ["O", 0.8173, 0.278, 0.8203], ["La", 0.5176, 0.6948, 0.9307], ["O", 0.0988, 0.5232, 0.6976], ["O", 0.4997, 0.4894, 0.6305], ["La", 0.1504, 0.526, 0.9275], ["Y", 0.3853, 0.2617, 0.7891], ["La", 0.9053, 0.8583, 0.6636], ["O", 0.6, 0.4302, 0.6873], ["La", 0.2177, 0.7453, 0.6655], ["O", 0.4525, 0.6008, 0.7341], ["Y", 0.0148, 0.6079, 0.7328], ["La", 0.8119, 0.9163, 0.8684], ["O", 0.8088, 0.2238, 0.6934], ["La", 0.7098, 0.6603, 0.7384], ["La", 0.0555, 0.321, 0.6669]]}, "definitions": "The barrier for holes is the channel's valence edge less the insulator's, and that for electrons is the insulator's conduction edge less the channel's. By our own rule, the glass's valence edge passes over one filled level for every 20 anions, which in oxides usually puts it 0.2 to 0.7 eV under the highest, and with nitrogen can put it further. Its conduction edge passes over up to as many empty levels that are spread over fewer than ten atoms.", "notes_on_the_results": {"caveats": ["Half or more of this design's stacks partly crystallised, so its mean barriers aren't those of a wholly amorphous insulator."]}, "run_times": ["r²SCAN and HSE06 on the channel's crystal (8 atoms): 8 s on 16 vCPUs (Intel Xeon).", "melt, quench and vibrations of the glass with PET-MAD, 6 runs (90 atoms): 1,531 to 1,682 s each on 4 vCPUs (AMD EPYC).", "r²SCAN relaxation of the glass in the DFT code, 6 runs (90 atoms): 115 to 492 s each on 16 vCPUs (AMD EPYC).", "levels of the glass in the DFT code, once with HSE06 and twice with dielectric-dependent PBE0, 6 runs (90 atoms): 257 to 524 s each on 16 vCPUs (AMD EPYC, Intel Xeon).", "melt and quench of the insulator on the channel with PET-MAD, 10 runs (265 atoms): 1,105 to 1,538 s each on 16 vCPUs (AMD EPYC).", "r²SCAN relaxation of the stack in the DFT code, 10 runs (361 atoms): 191 to 703 s each on 16 vCPUs (AMD EPYC, Intel Xeon)."]}